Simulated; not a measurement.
{"material": "amorphous SiO₂/largely crystalline HfO₂ with an oxide layer of 75% P and 25% Ba", "family": "dipole layers between amorphous silica and largely crystalline hafnia", "design": {"dopant": "P", "codopant": "Ba", "share": 25}, "added_cations_1e14_per_cm2": {"Ba": 1.81, "P": 5.44}, "method": "Learned potentials made this structure. NEP89 quenched the two films, and PET-MAD relaxed them, and then, with every mass set to 25 u, melted the middle of the stack at 5000 K, held it at 3200 K for 4.5 ps, cooled it to 1400 K in 9 ps and then to 100 K, and relaxed it. r²SCAN at 500 eV (PAW, Γ point, dipole correction) then relaxed it for up to 12 steps, towards 0.12 eV/Å. Atoms tagged 0 stayed where the potentials put them, and those tagged 2 moved as one body. The undoped stacks' and crystalline oxides' values were calculated beforehand in the DFT code, with the same PAW files. A threshold shift is the vacuum step of a blank, which is the same stack with a layer of HfO₂, less this stack's. In trials with P alone, no chain of bonds joined the silica to the hafnia in 3 of 16 cells. The shift of such a cell is that of two separate faces with the oxide between them, and not of a bonded gate stack.", "check_against_measurements": "This method missed its check: for six elements, differences between mean shifts were 0.32 V off, where 0.25 was allowed and predicting no change gives 0.44. That supports a large change's direction, and not its size. The other quantities are unchecked. No measured shift was compared for Ba. No measured shift was compared for P.", "limits": "There is no silicon channel, gate metal or fixed charge, and the layer was put at the interface by hand. The potentials have no explicit long-range electrostatics. PET-MAD's energies favour large dipoles more than r²SCAN's do, so it probably exaggerates differences between layers. The slab's free faces can set its gap. The melt's height is fixed by an assumed volume for each oxide, which the added thickness mostly repeats.", "note": "This is one small glass. Its step scatters from glass to glass by 0.6 to 1.2 V, depending on the layer, so only the mean of many is a prediction. A state's shares are as the DFT code divides it among the atoms, and another division would give other shares.", "zero_of_the_shifts": "The blank only adds HfO₂ to HfO₂, which should shift nothing, yet its vacuum step lies 0.26 ± 0.05 V from that of the stack with no layer, for an unknown cause. So the zero of these shifts is unsure by about that much, and those from the blank were mostly more negative than the measured ones.", "threshold_shift_of_all_cells_V": {"mean": -0.817, "standard_error": 0.097, "cells": 127, "mean_from_the_stack_with_no_layer": -0.553}, "r2SCAN": {"vacuum_step_hafnia_less_silica_eV": -2.195, "slab_gap_eV": 2.829, "highest_filled_state_shares": {"Si": 0.05, "O": 0.94, "Hf": 0.0, "P": 0.0, "Ba": 0.01}, "lowest_empty_state_shares": {"Si": 0.0, "O": 0.4, "Hf": 0.6, "P": 0.0, "Ba": 0.0}, "threshold_shift_V": 0.589, "largest_force_left_eV_per_angstrom": 0.084, "dopants": {"Ba": {"effective_coordination_number": 5.45, "oxygen_bond_angstrom": 2.66, "share_of_its_oxygens_on_Si": 0.17, "share_of_its_oxygens_on_Hf": 0.17}, "P": {"effective_coordination_number": 3.82, "oxygen_bond_angstrom": 1.536, "share_of_its_oxygens_on_Si": 0.23, "share_of_its_oxygens_on_Hf": 0.36}}, "Si_O_Si_bridges": 45, "oxygens_on_one_Si": 6, "O_O_bonds": 0}, "structure_from_the_learned_potentials": {"cell_angstrom": [10.5, 10.5, 30.0], "elements": "Si Si O O Si O O Si O Si Si Si O O O O Si Si O O O O Si O O O O O Si O Si O O O O O Si O Si O Si O O O O O O O O O Si O Si Si Si Si O Si O O O O O Si Si O O O O O O Si O Hf O Hf O O O O O O O O O Hf O Hf Hf O O O O O O Hf Hf O Hf Hf O O O O O O Hf Hf O Hf Hf Hf O O Hf O Hf O O Hf O Hf O O Hf Hf O Hf O O O O O O Hf O O O O Hf O Hf O O P O O O O O P O P O Ba O O P O P P O O O Ba O O O O", "tags": "0110000100011010001011010101101001010110101110000001011100011110110101012221211111212112122112121111211222211121222122222222121122211122112211111111111111111111111111111", "positions_angstrom": [[4.136, 7.156, 6.228], [8.724, 6.854, 10.586], [7.696, 2.929, 11.162], [8.192, 3.64, 8.547], [0.783, 10.255, 5.88], [3.46, 0.611, 8.913], [5.888, 6.121, 8.447], [5.212, 5.271, 13.583], [10.328, 5.417, 7.825], [1.398, 2.364, 6.374], [1.23, 7.497, 5.8], [5.798, 7.708, 11.599], [9.797, 7.328, 11.694], [1.045, 3.868, 5.95], [2.779, 2.681, 10.131], [9.166, 0.664, 8.746], [3.33, 0.616, 7.305], [4.938, 7.411, 8.844], [6.071, 3.996, 13.038], [4.761, 0.127, 6.766], [2.675, 1.972, 13.493], [9.886, 0.416, 15.1], [5.347, 4.935, 7.425], [3.511, 0.417, 11.407], [4.253, 4.158, 8.334], [5.571, 9.252, 12.066], [7.31, 9.97, 6.982], [1.181, 6.883, 9.916], [0.922, 7.537, 11.436], [4.71, 5.647, 6.109], [8.653, 3.69, 10.092], [0.608, 2.029, 7.755], [0.932, 1.259, 5.245], [1.076, 0.756, 10.056], [3.703, 7.352, 7.787], [3.198, 5.036, 10.758], [5.804, 9.42, 7.05], [5.257, 3.415, 10.597], [1.221, 2.646, 13.412], [8.168, 1.87, 6.6], [10.465, 1.564, 9.183], [9.794, 10.191, 6.477], [5.826, 1.425, 12.26], [7.273, 7.474, 10.966], [3.643, 4.976, 13.364], [0.265, 6.257, 5.356], [1.03, 7.616, 7.429], [5.348, 8.243, 5.982], [2.071, 10.156, 6.899], [5.714, 8.797, 8.554], [7.937, 3.423, 6.973], [10.042, 2.849, 10.08], [8.584, 0.428, 7.224], [2.661, 1.066, 10.207], [3.874, 3.838, 9.894], [2.49, 5.093, 12.222], [6.418, 3.913, 6.796], [10.377, 4.962, 6.263], [2.784, 7.264, 5.372], [4.689, 7.388, 10.441], [1.682, 6.444, 12.426], [8.711, 5.223, 10.581], [5.499, 5.382, 15.208], [0.256, 6.779, 8.594], [4.802, 0.156, 12.334], [9.286, 7.338, 9.123], [2.973, 2.084, 6.676], [1.414, 8.916, 11.958], [0.846, 8.879, 5.029], [1.389, 3.912, 12.476], [8.918, 4.305, 6.018], [6.219, 2.934, 11.794], [3.578, 0.334, 24.907], [10.198, 7.332, 23.443], [6.064, 2.082, 23.143], [8.577, 5.551, 20.836], [6.061, 5.581, 23.15], [4.246, 8.376, 19.104], [4.639, 2.186, 19.448], [7.373, 3.806, 21.093], [4.709, 7.377, 21.309], [5.735, 4.185, 17.391], [0.812, 9.08, 23.151], [9.827, 2.145, 19.304], [0.81, 5.583, 23.156], [0.531, 7.356, 19.534], [9.904, 0.378, 21.235], [2.285, 2.083, 24.535], [5.948, 0.464, 19.541], [8.826, 3.831, 24.912], [8.787, 2.087, 22.947], [4.636, 5.535, 19.438], [4.566, 10.468, 17.969], [3.54, 2.089, 22.951], [1.839, 2.043, 19.314], [10.197, 3.832, 23.44], [3.214, 2.116, 20.799], [5.704, 6.735, 17.338], [0.605, 3.71, 19.427], [8.506, 2.101, 20.83], [6.062, 9.081, 23.148], [9.973, 9.048, 19.415], [9.933, 3.829, 21.262], [3.538, 9.08, 22.954], [3.576, 3.831, 24.909], [8.784, 5.581, 22.955], [2.284, 5.581, 24.54], [3.264, 9.098, 20.873], [10.074, 5.595, 19.338], [8.445, 9.102, 20.826], [2.283, 9.08, 24.538], [0.602, 0.433, 19.486], [8.826, 0.334, 24.902], [8.825, 7.332, 24.913], [7.532, 9.08, 24.536], [9.934, 7.284, 21.302], [10.2, 0.332, 23.434], [6.385, 3.83, 24.961], [3.535, 5.581, 22.953], [7.534, 2.083, 24.532], [3.575, 7.331, 24.908], [4.95, 0.332, 23.437], [6.387, 0.334, 24.961], [1.135, 3.83, 24.967], [3.39, 5.648, 20.921], [7.532, 5.58, 24.538], [7.21, 5.524, 19.298], [5.927, 3.857, 19.616], [1.137, 0.333, 24.961], [1.135, 7.334, 24.971], [6.384, 7.332, 24.964], [2.134, 4.08, 20.718], [4.673, 0.192, 21.142], [2.115, 0.26, 21.068], [4.947, 3.831, 23.436], [8.786, 9.078, 22.953], [4.633, 3.865, 21.343], [2.11, 7.348, 20.8], [0.812, 2.084, 23.148], [4.947, 7.33, 23.437], [6.867, 9.094, 19.342], [6.005, 7.192, 19.494], [7.44, 7.311, 21.019], [1.493, 4.292, 17.672], [9.566, 10.225, 16.613], [8.433, 2.402, 14.512], [7.385, 0.376, 21.052], [5.608, 6.666, 12.848], [0.458, 2.795, 14.908], [4.094, 1.984, 15.529], [3.282, 1.068, 14.683], [3.318, 8.622, 16.663], [3.587, 9.27, 17.951], [9.853, 8.785, 16.339], [6.494, 1.939, 16.128], [2.277, 9.562, 18.851], [8.169, 0.164, 16.954], [5.164, 5.457, 16.75], [1.459, 5.986, 15.743], [2.025, 5.592, 17.047], [9.785, 1.815, 14.438], [3.605, 5.349, 16.83], [2.177, 0.28, 15.266], [4.274, 0.092, 13.885], [1.382, 8.417, 14.626], [0.135, 0.378, 17.501], [10.434, 1.651, 12.989], [1.892, 6.657, 18.166], [7.093, 2.108, 19.156]]}, "structure_after_r2SCAN": {"cell_angstrom": [10.5, 10.5, 30.0], "elements": "Si Si O O Si O O Si O Si Si Si O O O O Si Si O O O O Si O O O O O Si O Si O O O O O Si O Si O Si O O O O O O O O O Si O Si Si Si Si O Si O O O O O Si Si O O O O O O Si O Hf O Hf O O O O O O O O O Hf O Hf Hf O O O O O O Hf Hf O Hf Hf O O O O O O Hf Hf O Hf Hf Hf O O Hf O Hf O O Hf O Hf O O Hf Hf O Hf O O O O O O Hf O O O O Hf O Hf O O P O O O O O P O P O Ba O O P O P P O O O Ba O O O O", "tags": "0110000100011010001011010101101001010110101110000001011100011110110101012221211111212112122112121111211222211121222122222222121122211122112211111111111111111111111111111", "positions_angstrom": [[4.136, 7.156, 6.228], [8.753, 6.843, 10.596], [7.739, 2.863, 11.103], [8.192, 3.64, 8.547], [0.783, 10.255, 5.88], [3.46, 0.611, 8.913], [5.888, 6.121, 8.447], [5.28, 5.225, 13.476], [10.328, 5.417, 7.825], [1.398, 2.364, 6.374], [1.23, 7.497, 5.8], [5.83, 7.706, 11.573], [9.851, 7.273, 11.698], [1.045, 3.868, 5.95], [2.766, 2.668, 10.142], [9.166, 0.664, 8.746], [3.33, 0.616, 7.305], [4.938, 7.411, 8.844], [6.126, 3.955, 12.93], [4.761, 0.127, 6.766], [2.728, 2.015, 13.486], [10.016, 0.244, 14.831], [5.347, 4.935, 7.425], [3.516, 0.411, 11.408], [4.253, 4.158, 8.334], [5.568, 9.231, 12.079], [7.31, 9.97, 6.982], [1.203, 6.83, 9.898], [0.962, 7.521, 11.395], [4.71, 5.647, 6.109], [8.685, 3.685, 10.074], [0.608, 2.029, 7.755], [0.932, 1.259, 5.245], [1.076, 0.733, 10.04], [3.703, 7.352, 7.787], [3.276, 5.02, 10.75], [5.804, 9.42, 7.05], [5.278, 3.311, 10.526], [1.263, 2.642, 13.316], [8.168, 1.87, 6.6], [10.472, 1.558, 9.177], [9.794, 10.191, 6.477], [5.873, 1.378, 12.226], [7.313, 7.497, 10.961], [3.702, 4.95, 13.339], [0.265, 6.257, 5.356], [1.03, 7.616, 7.429], [5.348, 8.243, 5.982], [2.071, 10.156, 6.899], [5.714, 8.797, 8.554], [7.937, 3.423, 6.973], [10.085, 2.867, 10.059], [8.584, 0.428, 7.224], [2.655, 1.05, 10.204], [3.888, 3.797, 9.879], [2.552, 5.104, 12.199], [6.418, 3.913, 6.796], [10.377, 4.962, 6.263], [2.784, 7.264, 5.372], [4.704, 7.392, 10.439], [1.785, 6.48, 12.397], [8.705, 5.212, 10.585], [5.667, 5.322, 15.068], [0.256, 6.779, 8.594], [4.816, 0.145, 12.316], [9.304, 7.346, 9.137], [2.973, 2.084, 6.676], [1.437, 8.927, 11.855], [0.846, 8.879, 5.029], [1.422, 3.949, 12.442], [8.918, 4.305, 6.018], [6.261, 2.868, 11.713], [3.679, 0.256, 24.65], [10.299, 7.253, 23.186], [6.165, 2.004, 22.886], [8.695, 5.47, 20.585], [6.163, 5.503, 22.894], [4.377, 8.326, 18.878], [4.753, 2.103, 19.212], [7.488, 3.722, 20.858], [4.818, 7.297, 21.064], [5.873, 4.114, 17.218], [0.914, 9.002, 22.894], [9.939, 2.083, 19.03], [0.911, 5.504, 22.9], [0.64, 7.269, 19.288], [10.014, 0.31, 20.967], [2.386, 2.005, 24.278], [6.072, 0.388, 19.3], [8.928, 3.752, 24.655], [8.888, 2.009, 22.691], [4.755, 5.463, 19.212], [4.733, 10.394, 17.702], [3.641, 2.011, 22.694], [1.95, 1.971, 19.056], [10.299, 3.754, 23.183], [3.319, 2.047, 20.54], [5.833, 6.67, 17.158], [0.725, 3.637, 19.153], [8.626, 2.026, 20.569], [6.164, 9.003, 22.891], [10.099, 8.964, 19.171], [10.051, 3.743, 21.004], [3.64, 9.002, 22.698], [3.677, 3.753, 24.653], [8.886, 5.503, 22.698], [2.385, 5.502, 24.283], [3.367, 9.039, 20.622], [10.187, 5.516, 19.087], [8.562, 9.028, 20.573], [2.385, 9.002, 24.282], [0.709, 0.367, 19.198], [8.928, 0.256, 24.645], [8.926, 7.254, 24.656], [7.634, 9.002, 24.279], [10.05, 7.201, 21.05], [10.302, 0.254, 23.178], [6.486, 3.752, 24.704], [3.636, 5.503, 22.696], [7.636, 2.005, 24.275], [3.676, 7.253, 24.651], [5.052, 0.254, 23.18], [6.489, 0.256, 24.704], [1.236, 3.752, 24.71], [3.487, 5.591, 20.666], [7.634, 5.502, 24.281], [7.328, 5.452, 19.081], [6.041, 3.778, 19.386], [1.239, 0.255, 24.704], [1.236, 7.256, 24.714], [6.486, 7.254, 24.707], [2.245, 4.013, 20.445], [4.786, 0.111, 20.894], [2.214, 0.187, 20.81], [5.048, 3.753, 23.179], [8.888, 9.0, 22.696], [4.731, 3.79, 21.092], [2.214, 7.293, 20.554], [0.914, 2.005, 22.891], [5.049, 7.251, 23.18], [7.006, 9.019, 19.104], [6.124, 7.127, 19.27], [7.563, 7.238, 20.792], [1.607, 4.216, 17.396], [9.648, 10.076, 16.345], [8.436, 2.101, 14.137], [7.497, 0.305, 20.812], [5.651, 6.639, 12.792], [0.372, 2.71, 14.74], [4.212, 2.095, 15.45], [3.361, 1.146, 14.683], [3.504, 8.517, 16.432], [3.743, 9.207, 17.702], [9.986, 8.64, 16.129], [6.623, 1.861, 15.916], [2.426, 9.53, 18.569], [8.239, -0.004, 16.641], [5.301, 5.386, 16.581], [1.612, 5.98, 15.538], [2.171, 5.527, 16.822], [9.833, 1.634, 14.16], [3.744, 5.262, 16.629], [2.296, 0.371, 15.347], [4.303, 0.125, 13.877], [1.603, 8.467, 14.469], [0.169, 0.283, 17.252], [10.601, 1.553, 12.772], [2.058, 6.542, 17.993], [7.216, 2.027, 18.906]]}, "run_times": ["melt and quench of 2 cells with the learned potential PET-MAD, 64 runs (169 atoms): 2,009 to 7,471 s each on 4 vCPUs (AMD EPYC, Intel Xeon).", "r²SCAN relaxation, 128 runs (169 atoms): 152 to 1,384 s each on 16 vCPUs (AMD EPYC, Intel Xeon).", "HSE06 single point, 4 runs (169 atoms): 619 to 763 s each on 16 vCPUs (AMD EPYC)."]}